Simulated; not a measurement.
{"formula": "Zr2NiBi", "space_group": "P2_1/m", "property": "relaxed structure and formation energy", "method": {"name": "r²SCAN", "program": "dft", "known_error": "On magnetic metals in our tests, it missed measured formation enthalpies by 0.08 eV per atom and volumes by 2% on average. Its competing phases and elements may have used any of our builds. Put on one zero, their energies agreed within 0.13 meV per atom in nine of ten, but about one magnetic run in fifty ended in another state."}, "notes": ["A learned potential took the relaxation's first steps, and DFT finished it. No distortion of lower symmetry was looked for, except any that an order of spins or orbitals brings, so the crystal may be unstable against one.", "The values with spin–orbit coupling rest on a further run, with no atom moved and the spins started along c. All the others leave it out. In our tests on four compounds of Pb, formation energies lay 0.12 eV per atom below measured enthalpies on average without the coupling, and 0.03 below with it.", "The hull is built from a list of measured and predicted phases of these elements, in the same method. Most of those were relaxed by a learned potential and then loosely by DFT, which in a few left the potential's cell as it was.", "In our tests the cohesive energies of 22 transition metals missed by 0.4 eV per atom on average, and a compound carries its elements' errors in proportion.", "Without spin–orbit coupling, which lowers free atoms of Tl, Pb, Bi and Po, the cohesive energy is too high.", "The states at the Fermi level are averaged over about 0.1 eV.", "A label such as Zr1 counts that element's sites, in the structure's order.", "The formation energy is relative to ω-Zr (lower in r²SCAN than its usual form), ferromagnetic fcc Ni and rhombohedral Bi.", "Our list of phases has no other structure of this formula, so none was compared.", "r²SCAN can give a metal moments that are too large, or that the real one lacks, and can choose the wrong order."], "caution": "Some of these results are doubtful; see the notes after them.", "structure": {"cell": {"a": 5.804, "b": 3.855, "c": 7.85, "beta": 108.14}, "sites": [["Zr", "2e", 0.1656, 0.25, 0.4047], ["Zr", "2e", 0.7685, 0.25, 0.9488], ["Ni", "2e", 0.1083, 0.25, 0.7872], ["Bi", "2e", 0.6094, 0.25, 0.2861]], "relaxed_in": "r²SCAN", "before_relaxation": {"source": "a guess, made by putting other elements into another crystal's structure, and relaxing or resizing it with learned potentials", "space_group": "P2_1/m", "cell": {"a": 5.801, "b": 3.866, "c": 7.829, "beta": 108.8}, "sites": [["Zr", "2e", 0.1697, 0.25, 0.402], ["Zr", "2e", 0.7665, 0.25, 0.9428], ["Ni", "2e", 0.1145, 0.25, 0.7949], ["Bi", "2e", 0.6146, 0.25, 0.2885]]}}, "values": {"formation_energy_eV_per_atom": -0.411, "energy_above_hull_meV_per_atom": 81, "cohesive_energy_eV_per_atom": 4.99, "band_gap_eV": 0.0, "states_at_fermi_level_per_eV_per_atom": 0.66, "unenhanced_sommerfeld_coefficient_mJ_per_K2_per_mol_of_atoms": 1.57, "density_g_per_cm3": 8.96, "volume_Å3_per_atom": 20.86, "magnetic_order": "antiferromagnetic", "kind_of_order_is_decided_in_this_method": false, "net_moment_μB_per_formula_unit": 0.0, "formation_energy_with_spin_orbit_eV_per_atom": -0.388, "band_gap_with_spin_orbit_eV": 0.0, "states_at_fermi_level_with_spin_orbit_per_eV_per_atom": 0.67, "dimensions_of_bonding": 3, "is_polar": false, "nearest_neighbours_Å": {"Zr–Ni": 2.65, "Ni–Bi": 2.71}, "neighbours": {"Zr1": "3 Ni (2 at 2.65 and 1 at 3.12 Å, the nearest two 93° apart), 4 Bi (1 at 3.00, 2 at 3.06 and 1 at 3.07 Å) and 5 Zr (2 at 3.38, 2 at 3.50 and 1 at 3.60 Å)", "Zr2": "3 Ni (1 at 2.66 and 2 at 2.76 Å), 3 Bi (1 at 3.06 and 2 at 3.07 Å) and 5 Zr (2 at 3.20, 2 at 3.50 and 1 at 3.60 Å)", "Ni": "6 Zr (5 at 2.65 to 2.76 and 1 at 3.12 Å) and 2 Bi at 2.71 Å", "Bi": "2 Ni at 2.71 Å (91° apart) and 7 Zr (1 at 3.00, 3 at 3.06 and 3 at 3.07 Å)"}, "shortest_distances_of_other_pairs_Å": {"Ni–Ni": 3.86, "Bi–Bi": 3.86}, "lowest_mixture_of_other_formulas": [{"formula": "Zr5NiBi3", "space_group": "P6_3/mcm", "share_of_atoms": 0.75, "formation_energy_eV_per_atom": -0.507, "structure_is_by_analogy": true}, {"formula": "ZrNi3", "space_group": "P6_3/mmc", "share_of_atoms": 0.167, "formation_energy_eV_per_atom": -0.441, "structure_is_from": "the Materials Project"}, {"formula": "ZrNi", "space_group": "Cmcm", "share_of_atoms": 0.083, "formation_energy_eV_per_atom": -0.456, "structure_is_from": "the Materials Project"}], "energy_above_that_mixture_meV_per_atom": 81}, "notes_on_the_results": {"notes": ["The relaxed crystal is itself among the listed phases, one built by analogy with a form of Zr₂NiP.", "The magnetic order is undecided, since the lowest states are too close to rank with confidence."]}, "run_times": {"relaxation_and_ground_state": ["The learned potential PET-OMat, first guess at the structure, which DFT may not use (8 atoms): 11 s on 4 vCPUs (AMD EPYC).", "r²SCAN single point, 5 runs (8 atoms): from 12 s (60 k-points, spin-polarised) to 39 s (200 k-points, spin-polarised, light settings) on 4 vCPUs (AMD EPYC), summing to 1.7 min.", "r²SCAN single point, 14 runs (spin-polarised): from 5 s (8 atoms, 240 k-points, light settings) to 53 s (32 atoms, 60 k-points, light settings) on 16 vCPUs (AMD EPYC), summing to 4.6 min.", "r²SCAN relaxation (8 atoms, 240 k-points, spin-polarised, 6 steps): 28 s on 16 vCPUs (AMD EPYC).", "r²SCAN single point, 2 runs (16 atoms, 120 k-points, spin-polarised, light settings): 47 to 59 s each on 16 vCPUs (AMD EPYC).", "r²SCAN single point with band energies (16 atoms, 294 k-points, bands at 218 k-points, spin-polarised): 69 s on 16 vCPUs (AMD EPYC).", "r²SCAN single point with density of states (16 atoms, 70 k-points, 560-point k-mesh for the density of states, spin-polarised): 39 s on 16 vCPUs (AMD EPYC).", "r²SCAN+SOC single point with density of states (16 atoms, 70 k-points, 560-point k-mesh for the density of states): 2.0 min on 16 vCPUs (AMD EPYC).", "Together these used 3.0 vCPU-hours."]}}